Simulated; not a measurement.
{"material": "monolayer WSe₂ on V(110)", "family": "contacts to monolayer semiconductors", "design": {"channel": "WSe2", "contact": "V", "face": null}, "system": "monolayer WSe₂ on V(110)", "channel": "WSe₂", "contact": "V", "contact_structure": "bcc", "contact_face": "(110)", "method": "One unstrained sheet on a slab of the contact, relaxed in r²SCAN+rVV10 by our DFT code, with 0.1 eV of Gaussian smearing, from a structure that the learned potential PET-MAD had chosen and relaxed. The free sheet's HSE06 band edges, with spin–orbit shifts from r²SCAN in VASP, are placed by the electrostatic potential at the sheet's innermost atoms. The values are the cells' weighted mean.", "check_against_measurements": {"summary": "Against published spectra of 18 monolayers on clean conductors (such as those of Bruix et al.), hole barriers were 0.20 eV off (root mean square, and 0.64 at worst), and the change from one channel to another 0.13 eV off, while three monolayer transistors' electron barriers (Xing et al. and Liu et al.) were 0.16 to 0.63 eV under the calculated ones. The change from one contact to another is much less sure: in those spectra it was 0.23 eV off, no better than predicting no change (0.20), and in devices, mostly of thicker flakes that were calculated as one sheet, it was 0.34 eV off against 0.42, a gain that rests on one laboratory's series, with only 5 of 14 large calculated changes measured at half their size or more. One more measured contact gave no result, as its relaxation didn't settle. A later comparison, with one spectrum each of MoSSe, WSSe, PtTe₂, phosphorene, arsenene and PbI₂ (such as that of Sakano et al.), was worse: their hole barriers were 0.38 eV off (0.73 for phosphorene), and a change of channel 0.41 eV, against 0.73 for predicting none. Beyond those, only the dichalcogenides of Mo and W, PtSe₂, InSe and GaSe were compared. The other properties, the metallic compounds and most of the other contacts weren't.", "properties": {"electron barrier": {"bar": "missed, with an error of 0.23 eV in a change of contact in spectra, against 0.20 for predicting no change, though it met the bar in devices and, over all the spectra, for a change of channel", "least_change_taken_as_resolved": "0.45 eV"}, "hole barrier": {"bar": "missed, with an error of 0.23 eV in a change of contact in spectra, against 0.20 for predicting no change, though it met the bar in devices and, over all the spectra, for a change of channel", "least_change_taken_as_resolved": "0.45 eV"}}, "failed": {"a barrier's change between two contacts, against spectra": "an error in a change of 0.23 eV, against a bar of 0.40 and 0.20 for predicting no change, though it beat that against devices"}}, "limits": "This is an ideal, clean and static contact to an undoped sheet, unlike a metal that is evaporated straight onto one. The free sheet's edges are moved rigidly, which leaves out the contact's screening of the gap and the mixing of their states. Barriers read from transistors can be far lower. Only pure Fe, Co and Ni have spin, and no charge density wave is looked for, though a contact's free top layer can relax into one. The sheet can shift one thin slab's work function by up to about 0.3 eV.", "caution": "Some of these results are doubtful; see the notes after them.", "definitions": "The electron barrier is the sheet's conduction edge less the Fermi level, and the hole barrier the Fermi level less its valence edge. The spacing is between the two facing planes of atoms. The work of separation parts the two without letting either relax.", "free_sheet": {"structure": "2H", "lattice_A": [3.299, 3.299], "ionisation_energy_eV": 5.229, "electron_affinity_eV": 3.48}, "values": {"electron_barrier_eV": 0.827, "hole_barrier_eV": 0.922, "work_function_of_slab_underside_eV": 4.936, "vacuum_level_change_on_adding_sheet_eV": -0.68, "rigid_work_of_separation_J_per_m2": 1.515, "spacing_between_outer_planes_A": 2.319}, "cells": [{"contact_thickness": "5 planes", "contact_strains": [0.0318, -0.027], "area_A2": 56.54, "weight": 0.5, "values": {"electron_barrier_eV": 0.828, "hole_barrier_eV": 0.921, "work_function_of_slab_underside_eV": 4.94, "vacuum_level_change_on_adding_sheet_eV": -0.683, "rigid_work_of_separation_J_per_m2": 1.519, "spacing_between_outer_planes_A": 2.318}, "largest_force_eV_per_A": 0.025, "structure_from_learned_potential": {"cell_A": [[-6.598, 0.0, 0.0], [1.649, -8.57, 0.0], [0.0, 0.0, 28.041]], "symbols": ["W", "Se", "Se", "W", "Se", "Se", "W", "Se", "Se", "W", "Se", "Se", "W", "Se", "Se", "W", "Se", "Se", "V", "V", "V", "V", "V", "V", "V", "V", "V", "V", "V", "V", "V", "V", "V", "V", "V", "V", "V", "V", "V", "V", "V", "V", "V", "V", "V", "V", "V", "V", "V", "V", "V", "V", "V", "V", "V", "V", "V", "V", "V", "V", "V", "V", "V"], "positions_A": [[-7.486, -7.064, 19.338], [-7.519, -5.157, 21.016], [-7.486, -5.123, 17.719], [-9.184, -4.191, 19.368], [-9.165, -2.282, 21.026], [-9.145, -2.285, 17.666], [-4.164, -7.03, 19.342], [-4.196, -5.163, 21.041], [-4.23, -5.123, 17.613], [-5.834, -4.189, 19.397], [-5.832, -2.272, 21.037], [-5.87, -2.302, 17.704], [-7.5, -1.338, 19.384], [-7.469, 0.589, 21.007], [-7.454, 0.539, 17.657], [-4.196, -1.313, 19.342], [-4.18, 0.578, 21.0], [-4.183, 0.604, 17.527], [-0.042, 0.012, 15.269], [-4.22, -0.982, 15.404], [-1.876, -1.936, 15.262], [0.555, -2.808, 15.269], [-3.648, -3.821, 15.31], [-1.229, -4.773, 15.274], [1.132, -5.671, 15.276], [-3.111, -6.666, 15.287], [-0.751, -7.612, 15.357], [1.374, -7.142, 13.262], [-2.841, -8.094, 13.262], [-2.108, -0.476, 13.262], [0.275, -1.428, 13.262], [-3.94, -2.381, 13.262], [-1.558, -3.333, 13.262], [0.825, -4.285, 13.262], [-3.39, -5.238, 13.262], [-1.008, -6.19, 13.262], [1.1, -5.714, 11.133], [-3.116, -6.666, 11.133], [-0.733, -7.618, 11.133], [0.0, 0.0, 11.133], [-4.215, -0.952, 11.133], [-1.833, -1.904, 11.133], [0.55, -2.857, 11.133], [-3.665, -3.809, 11.133], [-1.283, -4.761, 11.133], [-5.773, -4.285, 8.972], [-3.39, -5.238, 8.972], [-1.008, -6.19, 8.972], [1.374, -7.142, 8.972], [-2.841, -8.094, 8.972], [-2.108, -0.476, 8.972], [0.275, -1.428, 8.972], [-3.94, -2.381, 8.972], [-1.558, -3.333, 8.972], [0.55, -2.857, 7.0], [-3.665, -3.809, 7.0], [-1.283, -4.761, 7.0], [1.1, -5.714, 7.0], [-3.116, -6.666, 7.0], [-0.733, -7.618, 7.0], [0.0, 0.0, 7.0], [-4.215, -0.952, 7.0], [-1.833, -1.904, 7.0]]}, "structure_after_dft": {"cell_A": [[-6.598, 0.0, 0.0], [1.649, -8.57, 0.0], [0.0, 0.0, 28.041]], "symbols": ["W", "Se", "Se", "W", "Se", "Se", "W", "Se", "Se", "W", "Se", "Se", "W", "Se", "Se", "W", "Se", "Se", "V", "V", "V", "V", "V", "V", "V", "V", "V", "V", "V", "V", "V", "V", "V", "V", "V", "V", "V", "V", "V", "V", "V", "V", "V", "V", "V", "V", "V", "V", "V", "V", "V", "V", "V", "V", "V", "V", "V", "V", "V", "V", "V", "V", "V"], "positions_A": [[-7.46, -7.01, 19.293], [-7.49, -5.127, 20.984], [-7.448, -5.1, 17.618], [-9.134, -4.193, 19.311], [-9.159, -2.273, 20.962], [-9.14, -2.285, 17.595], [-4.164, -7.022, 19.292], [-4.176, -5.144, 20.979], [-4.212, -5.114, 17.544], [-5.826, -4.172, 19.35], [-5.821, -2.247, 20.973], [-5.852, -2.285, 17.617], [-7.501, -1.326, 19.328], [-7.462, 0.601, 20.955], [-7.458, 0.56, 17.593], [-4.182, -1.305, 19.278], [-4.167, 0.596, 20.934], [-4.159, 0.635, 17.486], [-0.072, 0.047, 15.212], [-4.269, -0.971, 15.4], [-1.906, -1.947, 15.221], [0.539, -2.792, 15.191], [-3.618, -3.851, 15.272], [-1.201, -4.797, 15.186], [1.169, -5.665, 15.245], [-3.085, -6.659, 15.269], [-0.748, -7.634, 15.327], [1.374, -7.142, 13.238], [-2.841, -8.094, 13.238], [-2.108, -0.476, 13.238], [0.275, -1.428, 13.238], [-3.94, -2.381, 13.238], [-1.558, -3.333, 13.238], [0.825, -4.285, 13.238], [-3.39, -5.238, 13.238], [-1.008, -6.19, 13.238], [1.1, -5.714, 11.156], [-3.116, -6.666, 11.156], [-0.733, -7.618, 11.156], [0.0, 0.0, 11.156], [-4.215, -0.952, 11.156], [-1.833, -1.904, 11.156], [0.55, -2.857, 11.156], [-3.665, -3.809, 11.156], [-1.283, -4.761, 11.156], [-5.773, -4.285, 9.058], [-3.39, -5.238, 9.058], [-1.008, -6.19, 9.058], [1.374, -7.142, 9.058], [-2.841, -8.094, 9.058], [-2.108, -0.476, 9.058], [0.275, -1.428, 9.058], [-3.94, -2.381, 9.058], [-1.558, -3.333, 9.058], [0.55, -2.857, 7.091], [-3.665, -3.809, 7.091], [-1.283, -4.761, 7.091], [1.1, -5.714, 7.091], [-3.116, -6.666, 7.091], [-0.733, -7.618, 7.091], [0.0, 0.0, 7.091], [-4.215, -0.952, 7.091], [-1.833, -1.904, 7.091]]}}, {"contact_thickness": "6 planes", "contact_strains": [0.0318, -0.027], "area_A2": 56.54, "weight": 0.5, "values": {"electron_barrier_eV": 0.826, "hole_barrier_eV": 0.924, "work_function_of_slab_underside_eV": 4.932, "vacuum_level_change_on_adding_sheet_eV": -0.677, "rigid_work_of_separation_J_per_m2": 1.511, "spacing_between_outer_planes_A": 2.32}, "largest_force_eV_per_A": 0.022, "structure_from_learned_potential": {"cell_A": [[-6.598, 0.0, 0.0], [1.649, -8.57, 0.0], [0.0, 0.0, 30.167]], "symbols": ["W", "Se", "Se", "W", "Se", "Se", "W", "Se", "Se", "W", "Se", "Se", "W", "Se", "Se", "W", "Se", "Se", "V", "V", "V", "V", "V", "V", "V", "V", "V", "V", "V", "V", "V", "V", "V", "V", "V", "V", "V", "V", "V", "V", "V", "V", "V", "V", "V", "V", "V", "V", "V", "V", "V", "V", "V", "V", "V", "V", "V", "V", "V", "V", "V", "V", "V", "V", "V", "V", "V", "V", "V", "V", "V", "V"], "positions_A": [[-5.16, -13.701, 21.495], [-5.141, -11.79, 23.151], [-5.12, -11.795, 19.79], [-6.769, -10.823, 21.466], [-6.753, -8.932, 23.125], [-6.755, -8.904, 19.655], [-1.811, -13.698, 21.525], [-1.807, -11.78, 23.163], [-1.845, -11.811, 19.828], [-3.475, -10.847, 21.509], [-3.444, -8.922, 23.135], [-3.429, -8.97, 19.781], [-5.108, -8.002, 21.465], [-5.144, -6.095, 23.143], [-5.111, -6.061, 19.847], [-1.79, -7.97, 21.469], [-1.822, -6.102, 23.167], [-1.856, -6.063, 19.741], [-0.018, 0.008, 17.48], [-4.258, -0.939, 17.396], [-1.838, -1.932, 17.535], [0.505, -2.889, 17.388], [-3.66, -3.758, 17.395], [-1.267, -4.774, 17.435], [1.154, -5.725, 17.402], [-3.082, -6.622, 17.404], [-0.728, -7.617, 17.412], [1.374, -7.142, 15.384], [-2.841, -8.094, 15.384], [-2.108, -0.476, 15.384], [0.275, -1.428, 15.384], [-3.94, -2.381, 15.384], [-1.558, -3.333, 15.384], [0.825, -4.285, 15.384], [-3.39, -5.238, 15.384], [-1.008, -6.19, 15.384], [1.1, -5.714, 13.256], [-3.116, -6.666, 13.256], [-0.733, -7.618, 13.256], [0.0, 0.0, 13.256], [-4.215, -0.952, 13.256], [-1.833, -1.904, 13.256], [0.55, -2.857, 13.256], [-3.665, -3.809, 13.256], [-1.283, -4.761, 13.256], [-5.773, -4.285, 11.13], [-3.39, -5.238, 11.13], [-1.008, -6.19, 11.13], [1.374, -7.142, 11.13], [-2.841, -8.094, 11.13], [-2.108, -0.476, 11.13], [0.275, -1.428, 11.13], [-3.94, -2.381, 11.13], [-1.558, -3.333, 11.13], [0.55, -2.857, 8.976], [-3.665, -3.809, 8.976], [-1.283, -4.761, 8.976], [1.1, -5.714, 8.976], [-3.116, -6.666, 8.976], [-0.733, -7.618, 8.976], [0.0, 0.0, 8.976], [-4.215, -0.952, 8.976], [-1.833, -1.904, 8.976], [0.275, -1.428, 7.0], [-3.94, -2.381, 7.0], [-1.558, -3.333, 7.0], [-5.773, -4.285, 7.0], [-3.39, -5.238, 7.0], [-1.008, -6.19, 7.0], [1.374, -7.142, 7.0], [-2.841, -8.094, 7.0], [-2.108, -0.476, 7.0]]}, "structure_after_dft": {"cell_A": [[-6.598, 0.0, 0.0], [1.649, -8.57, 0.0], [0.0, 0.0, 30.167]], "symbols": ["W", "Se", "Se", "W", "Se", "Se", "W", "Se", "Se", "W", "Se", "Se", "W", "Se", "Se", "W", "Se", "Se", "V", "V", "V", "V", "V", "V", "V", "V", "V", "V", "V", "V", "V", "V", "V", "V", "V", "V", "V", "V", "V", "V", "V", "V", "V", "V", "V", "V", "V", "V", "V", "V", "V", "V", "V", "V", "V", "V", "V", "V", "V", "V", "V", "V", "V", "V", "V", "V", "V", "V", "V", "V", "V", "V"], "positions_A": [[-5.11, -13.704, 21.423], [-5.134, -11.784, 23.073], [-5.114, -11.797, 19.707], [-6.754, -10.816, 21.388], [-6.74, -8.915, 23.044], [-6.733, -8.878, 19.6], [-1.801, -13.683, 21.459], [-1.796, -11.759, 23.082], [-1.829, -11.795, 19.725], [-3.475, -10.835, 21.439], [-3.438, -8.91, 23.067], [-3.434, -8.95, 19.702], [-5.084, -7.952, 21.404], [-5.115, -6.068, 23.094], [-5.077, -6.041, 19.729], [-1.79, -7.962, 21.404], [-1.802, -6.084, 23.09], [-1.837, -6.054, 19.657], [-0.008, -0.011, 17.432], [-4.286, -0.907, 17.322], [-1.886, -1.924, 17.511], [0.472, -2.9, 17.333], [-3.685, -3.74, 17.301], [-1.241, -4.802, 17.38], [1.178, -5.751, 17.292], [-3.048, -6.617, 17.351], [-0.699, -7.616, 17.38], [1.374, -7.142, 15.344], [-2.841, -8.094, 15.344], [-2.108, -0.476, 15.344], [0.275, -1.428, 15.344], [-3.94, -2.381, 15.344], [-1.558, -3.333, 15.344], [0.825, -4.285, 15.344], [-3.39, -5.238, 15.344], [-1.008, -6.19, 15.344], [1.1, -5.714, 13.256], [-3.116, -6.666, 13.256], [-0.733, -7.618, 13.256], [0.0, 0.0, 13.256], [-4.215, -0.952, 13.256], [-1.833, -1.904, 13.256], [0.55, -2.857, 13.256], [-3.665, -3.809, 13.256], [-1.283, -4.761, 13.256], [-5.773, -4.285, 11.176], [-3.39, -5.238, 11.176], [-1.008, -6.19, 11.176], [1.374, -7.142, 11.176], [-2.841, -8.094, 11.176], [-2.108, -0.476, 11.176], [0.275, -1.428, 11.176], [-3.94, -2.381, 11.176], [-1.558, -3.333, 11.176], [0.55, -2.857, 9.082], [-3.665, -3.809, 9.082], [-1.283, -4.761, 9.082], [1.1, -5.714, 9.082], [-3.116, -6.666, 9.082], [-0.733, -7.618, 9.082], [0.0, 0.0, 9.082], [-4.215, -0.952, 9.082], [-1.833, -1.904, 9.082], [0.275, -1.428, 7.114], [-3.94, -2.381, 7.114], [-1.558, -3.333, 7.114], [-5.773, -4.285, 7.114], [-3.39, -5.238, 7.114], [-1.008, -6.19, 7.114], [1.374, -7.142, 7.114], [-2.841, -8.094, 7.114], [-2.108, -0.476, 7.114]]}}], "notes_on_the_results": {"notes": ["the sheet is chemically bound, by over 1 J/m², so mixed states may lie in its gap, and the barriers only say where the free sheet's edges would lie"]}, "run_times": ["starting structure from the learned potential PET-MAD, 2 runs (63 to 72 atoms): 41 to 50 s each on 16 vCPUs (AMD EPYC).", "r²SCAN+rVV10 relaxation in our DFT code, 2 runs (63 to 72 atoms): 295 to 368 s each on 16 vCPUs (AMD EPYC).", "r²SCAN+rVV10 single point in our DFT code (63 atoms): 172 s on 16 vCPUs (AMD EPYC).", "r²SCAN+rVV10 single points on the whole and its two parts in our DFT code, 2 runs (63 to 72 atoms): 177 to 230 s each on 16 vCPUs (AMD EPYC).", "r²SCAN+rVV10 single point in our DFT code (72 atoms): 177 s on 60 vCPUs (Intel Xeon)."]}